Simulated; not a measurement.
{"formula": "MnAuPaO6", "space_group": "P4_2nm", "property": "refractive index and optical absorption", "method": {"name": "r²SCAN+U by independent particles, moved to HSE06's gap, without excitons, local fields, phonons or spin–orbit coupling", "program": "dft", "known_error": "We have no test on magnets, and in our tests on 54 other crystals with direct gaps over 1.2 eV, it missed the refractive index measured below the gap by 3% on average."}, "notes": ["Spin–orbit coupling, which is left out, may change the gap and this spectrum.", "HSE06 can hold up moments and open a false gap in a compound that is really a metal, as many with one d electron or a mixed valence are.", "The onsets share the error of HSE06's gap. In our tests on 44 magnetic insulators of 3d metals, HSE06 missed the measured gap, mostly an edge of absorption, by 0.7 eV on average, and was usually too wide.", "The remaining notes are on the crystal's structure and ground state.", "Few compounds of Pa have been made, so a missing competing phase is likelier than usual.", "The ground state's band edges weren't searched for again with spin–orbit coupling, so its gap with that may be too wide. The ground state's two gaps alone don't show whether spin–orbit coupling has inverted the bands.", "In our tests on oxides, the gap in r²SCAN with a U missed measured ones by 0.5 eV on average, and was about as often too wide as too narrow.", "r²SCAN+U can choose the wrong magnetic order, or give one to a crystal that really has none."], "caution": "Some of these results are doubtful; see the notes after them.", "structure": {"cell": {"a": 4.994, "c": 9.285}, "sites": [["Mn", "2a", 0, 0, 0], ["Au", "2a", 0, 0, 0.3311], ["Pa", "2a", 0, 0, 0.6675], ["O", "4c", 0.1713, 0.1713, 0.8529], ["O", "4c", 0.179, 0.179, 0.1616], ["O", "4c", 0.2078, 0.2078, 0.4965]], "relaxed_in": "r²SCAN+U (U = 1.7 eV on Mn)", "starting_structure": "a calculated one from the Alexandria database"}, "values": {"refractive_index_at_long_wavelengths": 3.07, "electronic_permittivity": 9.42, "refractive_index_at_589_nm": 2.39, "refractive_index_at_589_nm_by_polarisation": {"across c": 2.22, "along c": 2.73}, "birefringence_at_long_wavelengths": 0.055, "birefringence_at_589_nm": 0.512, "abbe_number": null, "onset_of_direct_absorption_at_1_per_μm_eV": 1.13, "onset_above_band_gap_eV": 0.01, "onset_of_direct_absorption_at_10_per_μm_eV": 1.38, "direct_absorption_at_589_nm_per_μm": 7.3, "efficiency_of_an_ideal_solar_cell_0.5_μm_thick_by_direct_absorption_percent": 33.2}, "ground_state": {"method": "r²SCAN+U", "program": "dft", "energy_above_hull_meV_per_atom": 199, "magnetic_order": "antiferromagnetic"}, "notes_on_the_results": {"notes": ["Every transition is moved up by 0.91 eV, which makes the least direct gap 1.13 eV, as in HSE06. That is also its band gap.", "The transition across r²SCAN+U's least direct gap is weak: its Kane energy 2|p|²/m is 0.07 eV, as a mean over polarisations (0.11 across c and 0.00 along c). That is summed over the 2 transitions within about 0.03 eV of the lowest. No transition at that point up to 3.0 eV higher has a mean Kane energy of 1 eV.", "Some polarisation reaches 1 per μm at 1.13 eV, and at 1.32 eV all of them do, a spread of 0.18 eV. By axis, it is first reached at 1.13 eV across c and 1.32 eV along c.", "Up to 8 eV, the mean ε₂, smoothed by 0.1 eV, has 5 peaks, of which the lowest in energy and the most prominent are 11 at 1.5 eV, 4.0 at 2.5 eV, 6.2 at 3.2 eV and 7.4 at 5.4 eV.", "Light of 589 nm lies above the direct gap, so the index there is the real part of a complex one, which we haven't tested and which can change fast with the wavelength. The mean index rises by 0.3971 from 656 to 486 nm, for an Abbe number of 3.5, which doesn't count, since the crystal absorbs at or near those wavelengths.", "The mean indices, the absorption, its onsets and the efficiency are from n and k averaged over the three principal polarisations, whose permittivities are the eigenvalues of the complex tensor. The electronic permittivity is the mean of those eigenvalues in the static limit, and so needn't be the mean index squared. At 589 nm the three polarisations have indices of 2.22, 2.22 and 2.73, and coefficients 4πk/λ of 7.5, 7.5 and 6.9 per μm. Where the polarisations differ much, a real film or powder can be far from their mean, depending on its grains' size and orientation.", "Sunlight (AM1.5G) offers 43.5 mA/cm² above the band gap of 1.13 eV, of which a film 500 nm thick on a mirror, with no reflection at its front, absorbs 43.3. With only the radiative loss of a perfect absorber with that gap, a film's efficiency would be 33.2%. That is as uncertain as the absorption near the edge.", "The shift exceeds the gap that it corrects, so the strength of the absorption near the edge is uncertain. Where that absorption is strong, the index is uncertain too, even at long wavelengths. In a magnet one shift for all transitions is crude, and those within an ion's own shell, which colour many such crystals, are missing. With Pa, spin–orbit coupling could lower the edge by anything from almost nothing to about 1.2 eV, and no value from this spectrum is corrected for that. If p, d or f levels of Au and Pa form a band edge, spin–orbit coupling mixes them, which can brighten a weak or forbidden transition, though not one that parity forbids, and can shrink the spread between polarisations. r²SCAN+U misplaces the f levels of Pa, so the transitions from or to them are unreliable.", "The remaining notes are on the crystal's structure and ground state.", "Against the structure on which the magnetic orders were first compared, the lowest one's relaxation shifts atoms by up to 0.10 Å."]}, "run_times": {"this_property": ["HSE06 single point with band energies (36 atoms, 3×3×3 k-mesh, bands at 6 k-points, spin-polarised): 5.4 min on 32 vCPUs (AMD EPYC).", "r²SCAN+U single point with independent-particle optics, 2 runs (36 atoms, 200 k-points, spin-polarised): 79 s (1 k-point for the optics, 109 empty bands) and 29 min (170 empty bands, k·p interpolation between the k-points) on 16 vCPUs (AMD EPYC).", "Together these used 11 vCPU-hours."]}}